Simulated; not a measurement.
{"material": "amorphous Zn₅₄Sn₄₆ oxide", "family": "amorphous oxide semiconductors", "design": {"base": "Zn", "second": "Sn", "second_percent": 46, "third": null, "third_percent": 0, "fourth": null, "fourth_percent": 0}, "nominal_atomic_percent": {"O": 59.35, "Sn": 18.7, "Zn": 21.95}, "method": "One cell of this glass, which learned potentials quenched from the melt and DFT then relaxed. One cell's values scatter about the glass's. Springs kept the hot anions from pairing. So fast a quench leaves more disorder than a real glass has, and the composition may really crystallise or unmix. VASP then calculated the cells in r²SCAN+rVV10 at one k-point, without spin. A cell counts as relaxed if no force is over 0.15 eV/Å. A learned potential proposes how the ions follow a strain or a field, and directions in which it slides are pinned. That can leave one cell's modulus a fifth too high. The moduli are Voigt's averages, an upper bound. Neighbours are counted within 1.32 times the cation's usual distance to its three nearest anions, and their means are over the cations. The mean bond length averages each kind of bond's median. The formation energy is from the elements' crystals and molecules, whose runs had their own cutoff and k-meshes, with no correction. The electrons' responses are plain r²SCAN's. ε∞ is from our DFT code, by perturbation theory on a 3×3×3 mesh, with the cells as VASP had relaxed them. The ions' part of κ is VASP's, with Born charges from a finite field at one k-point. The spectrum is VASP's, of independent electrons on a 3×3×3 mesh, with the empty bands raised by HSE06's shift. Tauc's line is fitted where α is 30,000 to 200,000 per cm, and no gap is given where it ends well below the cells' lowest transitions. The index is at 633 nm, from our DFT code's ε∞, with that spectrum's dispersion.", "check_against_measurements": {"summary": "Against measurements on dense films and bulk glasses of oxides and oxynitrides, this method's mean error, and its root-mean-square error in a change, were: density 1% low and 5% (45 cases); Young's modulus 18% low and 21% (29 cases); index 1% high and 3% (34 cases); dielectric constant κ 3% low and 37% (76 cases); Tauc gap 13% low and 23% (31 cases, and 1 with no value). Over amorphous materials of all sorts, they were 1% high and 2% for 50 bond lengths, and 1% high and 13% for 53 coordination numbers. No formation energy or thermal conductivity was compared. Those cases had ε∞ from VASP's finite field at one k-point, so the index and κ with our DFT code's ε∞ haven't been compared with measurements.", "properties": {"density": {"bar": "met", "least_change_taken_as_resolved": "12%"}, "Young's modulus": {"bar": "missed, with an error in a change of 21% (23% among films), against a bar of 11% and 64% for predicting no change", "least_change_taken_as_resolved": "26%"}, "refractive index": {"bar": "missed, with an error in a change of 4.1% among films, against a bar of 3.5% and 19% for predicting no change", "least_change_taken_as_resolved": "7%"}, "dielectric constant κ": {"bar": "missed, with an error in a change of 37% (45% among films), against a bar of 15% and 90% for predicting no change", "least_change_taken_as_resolved": "57%"}, "mean bond length": {"bar": "missed, with an error in a change of 2.7% among films, against a bar of 2% and 22% for predicting no change", "least_change_taken_as_resolved": "4%"}, "mean coordination number": {"bar": "missed, with an error in a change of 13% (15% among films), against a bar of 10% and 69% for predicting no change", "least_change_taken_as_resolved": "17%"}}}, "atoms_in_the_cell": {"O": 60, "Sn": 19, "Zn": 22}, "density_g_per_cm3": 6.152, "youngs_modulus_gpa": 108.957, "mean_coordination": 5.073, "mean_bond_length_angstrom": 2.042, "formation_energy_ev_per_atom": -1.659, "static_dielectric_constant": 14.019, "refractive_index": 2.141, "bulk_modulus_gpa": 106.119, "shear_modulus_gpa": 40.996, "electronic_dielectric_constant": 4.312, "hse06_gap_between_levels_at_gamma_ev": 1.92, "failures": [], "structure_from_the_learned_potential": {"cubic_cell_side_angstrom": 10.802, "positions_angstrom": {"O": [[9.863, 6.761, 1.919], [0.187, 6.066, 4.38], [9.493, 0.961, 9.806], [1.092, 5.697, 10.632], [7.692, 3.373, 9.733], [8.305, 6.129, 4.178], [2.848, 6.151, 5.478], [4.656, 2.49, 8.934], [5.308, 10.795, 6.232], [10.518, 10.002, 8.155], [4.576, 1.212, 0.465], [1.411, 0.555, 6.053], [3.957, 2.229, 5.375], [4.926, 5.134, 7.191], [8.519, 4.082, 1.69], [9.104, 1.124, 6.668], [2.293, 1.114, 3.07], [3.07, 9.344, 4.84], [9.121, 7.282, 7.541], [0.061, 3.491, 8.499], [2.444, 3.471, 10.52], [7.024, 8.66, 4.398], [4.657, 7.862, 7.109], [8.582, 9.223, 9.768], [1.479, 8.678, 7.001], [9.781, 9.104, 5.235], [0.612, 5.864, 7.561], [2.474, 3.641, 7.366], [0.842, 8.401, 10.098], [6.665, 6.603, 1.358], [9.058, 5.932, 10.015], [8.794, 3.505, 4.227], [10.162, 10.123, 1.059], [0.526, 3.995, 2.402], [6.743, 0.571, 9.028], [8.861, 4.349, 6.705], [4.826, 7.504, 3.856], [5.705, 8.49, 9.477], [6.839, 6.515, 6.23], [0.749, 3.263, 5.311], [1.485, 1.071, 8.858], [6.39, 2.943, 6.228], [1.011, 9.311, 3.278], [2.916, 6.236, 8.618], [7.546, 1.287, 1.051], [5.045, 0.095, 3.575], [3.726, 10.562, 8.75], [7.391, 9.378, 7.248], [3.778, 9.077, 1.448], [3.222, 4.029, 2.708], [6.771, 9.422, 1.385], [6.27, 2.647, 3.256], [6.652, 6.025, 9.321], [10.014, 1.238, 3.251], [5.81, 3.868, 0.672], [4.139, 6.795, 10.79], [5.739, 5.018, 4.27], [2.08, 6.864, 2.061], [7.652, 0.726, 4.145], [1.746, 0.384, 0.512]], "Sn": [[1.185, 5.132, 5.8], [9.705, 5.099, 3.046], [7.401, 4.662, 5.417], [5.528, 9.985, 8.068], [5.45, 8.15, 0.708], [8.187, 2.236, 2.7], [4.878, 6.368, 5.519], [1.668, 4.662, 8.992], [5.841, 1.496, 4.863], [4.477, 3.209, 7.077], [8.23, 7.987, 5.858], [6.245, 2.109, 10.43], [0.273, 10.436, 10.045], [2.036, 4.891, 1.398], [7.411, 5.043, 0.165], [4.854, 6.574, 8.821], [0.65, 0.2, 2.3], [8.619, 10.702, 8.251], [3.08, 1.515, 9.984]], "Zn": [[9.456, 5.37, 8.153], [2.431, 7.772, 0.259], [10.393, 7.026, 0.107], [0.991, 9.436, 5.285], [2.97, 0.516, 4.891], [6.771, 6.967, 3.255], [5.121, 3.984, 2.533], [5.025, 9.281, 4.925], [8.266, 10.325, 0.506], [1.078, 2.13, 7.179], [0.365, 7.574, 3.014], [2.161, 10.38, 7.605], [6.852, 10.1, 3.1], [3.926, 0.2, 1.992], [1.777, 2.925, 3.603], [9.314, 0.135, 4.981], [0.014, 8.058, 8.054], [9.451, 2.799, 9.47], [3.078, 8.226, 3.194], [2.717, 7.375, 7.053], [9.647, 2.783, 5.915], [7.867, 7.591, 9.126]]}}, "structure_relaxed_by_dft": {"cubic_cell_side_angstrom": 10.79, "positions_angstrom": {"O": [[9.834, 6.761, 1.929], [0.182, 6.067, 4.387], [9.477, 0.966, 9.803], [1.084, 5.69, 10.622], [7.675, 3.362, 9.711], [8.29, 6.121, 4.179], [2.855, 6.15, 5.457], [4.651, 2.482, 8.917], [5.304, 0.0, 6.223], [10.495, 9.989, 8.145], [4.572, 1.2, 0.459], [1.4, 0.557, 6.024], [3.944, 2.233, 5.362], [4.928, 5.132, 7.188], [8.509, 4.076, 1.688], [9.092, 1.114, 6.656], [2.299, 1.11, 3.065], [3.084, 9.307, 4.857], [9.107, 7.274, 7.54], [0.072, 3.488, 8.479], [2.453, 3.469, 10.504], [7.024, 8.667, 4.397], [4.668, 7.869, 7.103], [8.562, 9.214, 9.758], [1.461, 8.668, 6.996], [9.77, 9.082, 5.204], [0.609, 5.868, 7.553], [2.483, 3.65, 7.352], [0.839, 8.397, 10.086], [6.657, 6.578, 1.351], [9.052, 5.917, 10.01], [8.784, 3.499, 4.228], [10.15, 10.11, 1.062], [0.531, 4.005, 2.41], [6.725, 0.569, 9.01], [8.851, 4.352, 6.701], [4.842, 7.479, 3.825], [5.669, 8.482, 9.484], [6.831, 6.511, 6.229], [0.745, 3.262, 5.311], [1.479, 1.073, 8.839], [6.389, 2.933, 6.229], [1.026, 9.309, 3.272], [2.911, 6.241, 8.592], [7.523, 1.275, 1.055], [5.04, 0.089, 3.572], [3.715, 10.548, 8.738], [7.379, 9.364, 7.241], [3.76, 9.065, 1.441], [3.224, 4.026, 2.707], [6.767, 9.374, 1.395], [6.264, 2.644, 3.247], [6.644, 6.018, 9.311], [10.009, 1.241, 3.242], [5.797, 3.86, 0.661], [4.119, 6.756, 0.003], [5.711, 4.97, 4.293], [2.065, 6.858, 2.072], [7.65, 0.732, 4.146], [1.743, 0.395, 0.508]], "Sn": [[1.195, 5.131, 5.797], [9.692, 5.093, 3.052], [7.389, 4.653, 5.413], [5.511, 9.962, 8.051], [5.426, 8.118, 0.721], [8.177, 2.234, 2.695], [4.881, 6.361, 5.501], [1.671, 4.667, 8.981], [5.833, 1.498, 4.855], [4.479, 3.211, 7.064], [8.221, 7.979, 5.858], [6.232, 2.098, 10.412], [0.266, 10.429, 10.032], [2.043, 4.893, 1.397], [7.406, 5.027, 0.159], [4.845, 6.572, 8.814], [0.656, 0.205, 2.294], [8.602, 10.693, 8.244], [3.074, 1.513, 9.969]], "Zn": [[9.449, 5.365, 8.152], [2.423, 7.786, 0.275], [10.381, 7.021, 0.12], [0.981, 9.425, 5.279], [2.983, 0.494, 4.884], [6.802, 7.003, 3.226], [5.122, 3.99, 2.528], [5.044, 9.264, 4.913], [8.248, 10.303, 0.514], [1.087, 2.131, 7.156], [0.344, 7.584, 3.029], [2.143, 10.37, 7.592], [6.86, 10.106, 3.086], [3.921, 0.205, 1.992], [1.784, 2.918, 3.61], [9.325, 0.139, 4.961], [0.018, 8.032, 8.069], [9.435, 2.799, 9.43], [3.071, 8.203, 3.206], [2.729, 7.398, 7.022], [9.633, 2.778, 5.929], [7.86, 7.58, 9.118]]}}, "run_times": ["r²SCAN response to a field in our DFT code, 4 runs (98 to 101 atoms): 26 to 32 s each on one H100."]}